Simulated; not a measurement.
{"formula": "Y6GeC2S3", "space_group": "C2/m", "property": "Bader charges", "method": {"name": "r²SCAN, with Bader's analysis of the density", "program": "our DFT code", "known_error": "In our tests on over 100 crystals, our DFT code's and VASP's mean charges of an element differed by 0.01 e in the median, and by about 0.3 e at most, in perchlorates, where our DFT code's match a calculation with all the electrons."}, "notes": ["Sites are numbered by element in the order of the structure's list, and are given only where an element's atoms differ by 0.05 e or more.", "A Bader charge is not an oxidation state: in a salt it's usually smaller, and in an alloy it also counts how the atoms share the space.", "Our own script averages the atoms' charges, and gives any maximum of the density on a bond between two like atoms of a non-metal or metalloid to those atoms.", "Electrons between the atoms, as in an electride, count as an atom's unless the density has a maximum there."], "values": {"mean_charges_e": {"Y": 1.84, "Ge": -1.93, "C": -2.3, "S": -1.5}, "charges_of_unlike_sites_e": {"Y1": 1.86, "Y2": 1.87, "Y3": 1.78}, "mean_basin_volumes_Å3": {"Y": 14.8, "Ge": 30.6, "C": 22.0, "S": 27.8}}, "structure": {"cell": {"a": 17.002, "b": 3.801, "c": 7.888, "beta": 104.15}, "sites": [["Y", "4i", 0.1699, 0, 0.1178], ["Y", "4i", 0.1772, 0, 0.5629], ["Y", "4i", 0.4859, 0, 0.7388], ["Ge", "2a", 0, 0, 0], ["C", "4i", 0.3291, 0, 0.6585], ["S", "2c", 0, 0, 0.5], ["S", "4i", 0.3351, 0, 0.1691]], "relaxed_in": "r²SCAN", "starting_structure": "a calculated one from the Alexandria database"}, "ground_state": {"method": "r²SCAN", "program": "our DFT code", "energy_above_hull_meV_per_atom": 62, "magnetic_order": "none"}, "run_times": {"this_property": ["Our DFT code, r²SCAN single point with Bader charges (12 atoms, 405 k-points): 16 s on 16 vCPUs (AMD EPYC)."]}}